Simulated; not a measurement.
{"formula": "HfTiNbAu", "space_group": "P4mm", "property": "plasma frequency and Fermi velocity", "method": {"name": "r²SCAN", "program": "The DFT code and BoltzTraP2 26.3.1", "known_error": "In our tests on 28 metals, its plasma frequencies missed the measured ones by 13% in the median and were mostly too high, most of all in the magnets Fe and FeSn, at 1.7 and 2.6 times the measured."}, "notes": ["BoltzTraP2 interpolated the bands from 256 irreducible k-points. The sums over the Fermi surface are at 300 K, without spin–orbit coupling. The plasma frequency is Drude's, unscreened. All electrons are taken to have one mean free path λ, which isn't calculated. Correlations that make electrons heavier are left out."], "structure": {"cell": {"a": 3.346, "c": 6.525}, "sites": [["Hf", "1a", 0, 0, 0], ["Ti", "1a", 0, 0, 0.4866], ["Nb", "1b", 0.5, 0.5, 0.2605], ["Au", "1b", 0.5, 0.5, 0.7381]], "relaxed_in": "r²SCAN", "starting_structure": "a calculated one from the Alexandria database"}, "values": {"plasma_frequency_eV": 5.03, "rms_fermi_velocity_1e5_m_per_s": 4.28, "resistivity_times_mean_free_path_1e-16_ohm_m2": 8.73, "lowest_plasma_frequency_eV": 4.14, "highest_plasma_frequency_eV": 5.42, "resistivity_times_mean_free_path_along_best_axis_1e-16_ohm_m2": 7.64, "resistivity_times_mean_free_path_along_worst_axis_1e-16_ohm_m2": 12.2}, "ground_state": {"method": "r²SCAN", "program": "dft", "energy_above_hull_meV_per_atom": 66, "magnetic_order": "none"}, "notes_on_the_results": {"notes": ["The plasma frequency is 5.42 eV in the ab plane and 4.14 along c, with a root mean square of 5.03. On their own k-mesh, these sums have 0.97 states per eV and atom at the Fermi level.", "The resistivity times λ is 7.64 × 10⁻¹⁶ Ω m² in the ab plane and 12.2 along c, with a harmonic mean of 8.73."]}, "run_times": {"this_property": ["r²SCAN single point with band energies, 3 runs (4 atoms, 576 k-points): from 13 s (bands at 105 k-points) to 21 s (bands at 320 k-points) on 4 vCPUs (AMD EPYC), summing to 55 s.", "BoltzTraP2, band interpolation and Boltzmann transport, 2 runs (4 atoms, 5 bands): 5 s (105 irreducible k-points) and 5 s (256 irreducible k-points) on 4 vCPUs (AMD EPYC).", "Together these used 4.3 vCPU-minutes."]}}